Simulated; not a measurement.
{"formula": "Sr2SnBiP", "space_group": "P2_1/m", "property": "Mössbauer parameters", "of": {"nucleus": "119Sn"}, "method": {"name": "r²SCAN+rVV10", "program": "dft", "known_error": "In our tests its isomer shifts missed 27 measured ones by 0.12 mm/s on average, and its splittings were typically a quarter off, and too large for tin(II)."}, "notes": ["The parameters are for atoms at rest. Velocities are for the γ ray of 23.87 keV. The splitting has the sign of eQVzz, for the excited level's tabulated quadrupole moment Q of −132 mb (Stone, IAEA, INDC(NDS)-0833, 2021).", "The isomer shift is against CaSnO₃ or SnO₂, from the density at the nucleus by a straight line that is fitted to the measured shifts of 27 sites. How well it ranks similar crystals hasn't been tested.", "Spin–orbit coupling is left out, which can move the gradients at and beside Sn and Bi. In our tests it moved some heavy elements' by next to nothing, and Bi's in Bi₂Se₃ by over half.", "The remaining notes are on the crystal's structure and ground state.", "The ground state's two gaps alone don't show whether spin–orbit coupling has inverted the bands.", "Without spin–orbit coupling, the gap in r²SCAN+rVV10 of a compound of Pb, Bi or Po can be far wider than the real one, as it is in PbTe and Bi₂Te₃.", "With spin–orbit coupling a gap in r²SCAN+rVV10 is usually too narrow, unless the bands are inverted, so it needn't be nearer the real one than the gap without."], "values": {"sites": {"Sn": {"isomer_shift_mm_per_s": 2.17, "quadrupole_splitting_mm_per_s": 1.0, "Vzz_1e21_V_per_m2": -12.0, "asymmetry": 0.15, "Vzz_axis": "at 72° to its shortest bond (to P)"}}}, "structure": {"cell": {"a": 7.124, "b": 4.492, "c": 10.996, "beta": 105.62}, "sites": [["Sr", "2e", 0.1285, 0.25, 0.3648], ["Sr", "2e", 0.7746, 0.25, 0.0107], ["Sn", "2e", 0.3424, 0.25, 0.7804], ["Bi", "2e", 0.6381, 0.25, 0.3923], ["P", "2e", 0.0013, 0.25, 0.8238]], "relaxed_in": "r²SCAN+rVV10", "starting_structure": "a calculated one from the Alexandria database"}, "ground_state": {"method": "r²SCAN+rVV10", "program": "dft", "energy_above_hull_meV_per_atom": 54, "magnetic_order": "none"}, "notes_on_the_results": {"notes": ["By Löwdin's projections, Sn's valence shell holds 1.43 s and 2.56 p electrons, of which the p orbital along the axis of Vzz holds 1.01 electrons, and the two across it 0.77 each on average. These counts move charge from anions to cations, so they compare only between sites with like neighbours, and to about 0.03 electron. In our tests such counts followed large changes of a gradient, but not always those of about 10%. In a few test crystals an s electron was worth about +3.6 mm/s of shift, and a p electron −0.4."]}, "run_times": {"this_property": ["r²SCAN+rVV10 single point with electric field gradients (10 atoms, 120 k-points): 12 s on 16 vCPUs (AMD EPYC).", "r²SCAN+rVV10 single point (10 atoms, 120 k-points): 14 s on 16 vCPUs (AMD EPYC).", "Together these used 6.9 vCPU-minutes."]}}